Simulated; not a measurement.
{"formula": "BaAg2GeF8", "space_group": "P2/m", "property": "orbital make-up of the electronic states", "method": {"name": "r²SCAN, with Löwdin's projections of the states", "program": "our DFT code", "known_error": "In our tests on 61 crystals, our DFT code and VASP agreed within 0.05 eV on a centre and 1 point on a share nine times in ten, but another choice of orbitals often changes a share by 10 to 60% of itself, and typically moves a centre by 0.1 eV, or by 0.3 for an early metal's d and 0.7 for a metal's p."}, "notes": ["Our DFT code projects the states on free atoms' orbitals, made orthogonal by Löwdin's method, and our own script averages over energy, so counts and shares are approximate.", "A shell's centre is the mean energy of the middle 80% of its filled states, over all its element's atoms, and its marks are the means around their 10% and 90% points. Its count includes its share of the bonds, so a formally empty shell has one too.", "What a shell has below the lowest energy that is counted, as in the 2s bands of N, O and F, is left out, so its count can be short.", "Energies are from the valence-band top, and states are counted down to −12 eV, or −17 for Ba 5p and Ge 4s. A shell may have gaps between its marks, so its centre is a mean and needn't be a level. Weight in a distant band can pull a mark far out, and the centre too.", "The shares of the highest filled and the lowest empty state are means over any states that are degenerate with them. Those within 0.3 eV can differ, since a flatter band nearby can outweigh that state.", "The empty d shell of Ba is projected on for the shares, and not for the counts.", "The d shell of Ba is wide enough to take in part of the neighbours' states, so its weight in the filled states can be too high.", "These states are calculated without spin–orbit coupling, which would split Ba 5p.", "The remaining notes are on the crystal's structure and ground state.", "r²SCAN puts Cu's and Ag's filled d levels too high, so such a compound's gap is typically 1 to 2 eV too narrow, and can close."], "caution": "Some of these results are doubtful; see the notes after them.", "structure": {"cell": {"a": 4.515, "b": 7.546, "c": 5.459, "beta": 98.75}, "sites": [["Ag", "2i", 0, 0.2561, 0], ["Ba", "1g", 0.5, 0, 0.5], ["Ge", "1h", 0.5, 0.5, 0.5], ["F", "2m", 0.0435, 0, 0.7584], ["F", "2n", 0.1518, 0.5, 0.2909], ["F", "4o", 0.375, 0.3253, 0.6883]], "relaxed_in": "r²SCAN", "starting_structure": "a calculated one from the Alexandria database"}, "values": {"filled_shells": {"Ag 4d": {"electrons_per_atom": 9.9, "centre_eV": -1.1, "lower_mark_eV": -2.6, "upper_mark_eV": -0.4}, "Ba 5p": {"electrons_per_atom": 5.9, "centre_eV": -10.99, "lower_mark_eV": -11.2, "upper_mark_eV": -9.7}, "Ge 4s": {"electrons_per_atom": 0.5, "centre_eV": -9.28, "lower_mark_eV": -9.3, "upper_mark_eV": -9.1}, "Ge 4p": {"electrons_per_atom": 0.7, "centre_eV": -6.6, "lower_mark_eV": -6.8, "upper_mark_eV": -5.3}, "F 2p": {"electrons_per_atom": 5.7, "centre_eV": -4.2, "lower_mark_eV": -6.6, "upper_mark_eV": -2.7}}, "shares_within_0.3_eV_of_the_valence_band_top_percent": {"Ag 4d": 74, "F 2p": 25, "the rest": 1}, "shares_within_0.3_eV_of_the_conduction_band_bottom_percent": {"Ge 4s": 8, "F 2p": 7, "Ba 5d": 2, "Ag 4d": 1, "the rest": 82}, "shares_of_the_highest_filled_state_percent": {"Ag 4d": 72, "F 2p": 27}, "shares_of_the_lowest_empty_state_percent": {"Ge 4s": 8, "F 2p": 5, "Ag 4d": 2, "Ba 5d": 2, "the rest": 84}}, "ground_state": {"method": "r²SCAN", "program": "our DFT code", "energy_above_hull_meV_per_atom": 87, "magnetic_order": "none"}, "notes_on_the_results": {"notes": ["The highest energy at which Ba 5p holds most of the states is −10.65 eV, and the next band begins 1.25 eV above that.", "The rest of the states lies in shells that aren't named, such as most elements' outer s, or in no orbital, as between the atoms. At the conduction-band bottom it is so large that the named shells are a poor description. Most metals' empty p shells aren't projected on, so their neighbours' counts and shares take in part of that weight."]}, "run_times": {"this_property": ["Our DFT code, r²SCAN single point with density of states, 2 runs (12 atoms, 120 k-points, 1,144-point k-mesh for the density of states): 25 to 27 s each on 16 vCPUs (AMD EPYC).", "Of these, the runs added for the analysis of the shells (methods run: r²SCAN) used 6.7 vCPU-minutes.", "Of these, the runs added for the analysis of the band edges (methods run: r²SCAN) used 7.2 vCPU-minutes.", "A calculation may also rest on runs that weren't added for it."]}}